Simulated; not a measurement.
{"material": "amorphous SiO₂/largely crystalline HfO₂ with an oxide layer of 75% Pm and 25% Ce", "family": "dipole layers between amorphous silica and largely crystalline hafnia", "design": {"dopant": "Ce", "codopant": "Pm", "share": 75}, "added_cations_1e14_per_cm2": {"Ce": 1.81, "Pm": 5.44}, "method": "Learned potentials made this structure. NEP89 quenched the two films, and PET-MAD relaxed them, and then, with every mass set to 25 u, melted the middle of the stack at 5000 K, held it at 3200 K for 4.5 ps, cooled it to 1400 K in 9 ps and then to 100 K, and relaxed it. r²SCAN in our DFT code at 500 eV (PAW, Γ point, dipole correction) then relaxed it for up to 12 steps, towards 0.12 eV/Å. Atoms tagged 0 stayed where the potentials put them, and those tagged 2 moved as one body. The undoped stacks' and crystalline oxides' values were calculated beforehand in our DFT code, with the same PAW files. A threshold shift is the vacuum step of a blank, which is the same stack with a layer of HfO₂, less this stack's. The learned potential is poor for open 4f shells, so it melted La in place of Pm, and only the DFT relaxation tells the two apart. There Pm is trivalent, with its 4f electrons held in the core, so their levels are left out of the gap.", "check_against_measurements": "This method missed its check: for six elements, differences between mean shifts were 0.32 V off, where 0.25 was allowed and predicting no change gives 0.44. That supports a large change's direction, and not its size. The other quantities are unchecked. No measured shift was compared for Ce. No measured shift was compared for Pm.", "limits": "There is no silicon channel, gate metal or fixed charge, and the layer was put at the interface by hand. The potentials have no explicit long-range electrostatics. PET-MAD's energies favour large dipoles more than r²SCAN's do, so it probably exaggerates differences between layers. The slab's free faces can set its gap. The melt's height is fixed by an assumed volume for each oxide, which the added thickness mostly repeats.", "note": "This is one small glass. Its step scatters from glass to glass by 0.6 to 1.2 V, depending on the layer, so only the mean of many is a prediction. A state's shares are as our DFT code divides it among the atoms, and another division would give other shares.", "caution": "Some of these results are doubtful; see the notes after them.", "zero_of_the_shifts": "The blank only adds HfO₂ to HfO₂, which should shift nothing, yet its vacuum step lies 0.26 ± 0.05 V from that of the stack with no layer, for an unknown cause. So the zero of these shifts is unsure by about that much, and those from the blank were mostly more negative than the measured ones.", "threshold_shift_of_all_cells_V": {"mean": -0.546, "standard_error": 0.064, "cells": 127, "mean_from_the_stack_with_no_layer": -0.279}, "r2SCAN": {"vacuum_step_hafnia_less_silica_eV": -1.305, "slab_gap_eV": 2.18, "highest_filled_state_shares": {"O": 0.92, "Si": 0.01, "Hf": 0.01, "Pm": 0.02, "Ce": 0.04}, "lowest_empty_state_shares": {"O": 0.05, "Si": 0.0, "Hf": 0.0, "Pm": 0.0, "Ce": 0.95}, "threshold_shift_V": -0.322, "largest_force_left_eV_per_angstrom": 0.264, "dopants": {"Ce": {"effective_coordination_number": 5.2, "oxygen_bond_angstrom": 2.23, "share_of_its_oxygens_on_Si": 0.54, "share_of_its_oxygens_on_Hf": 0.31}, "Pm": {"effective_coordination_number": 5.27, "oxygen_bond_angstrom": 2.362, "share_of_its_oxygens_on_Si": 0.62, "share_of_its_oxygens_on_Hf": 0.38}}, "Si_O_Si_bridges": 42, "oxygens_on_one_Si": 14, "O_O_bonds": 0}, "structure_from_the_learned_potentials": {"cell_angstrom": [10.5, 10.5, 30.0], "elements": "O O O Si O Si Si Si O O O O O O Si O Si Si O O O O O O Si O Si O O Si Si Si O Si O O O Si Si O O O O O O O O Si O O O Si O Si O O O O O O Si O Si O Si O Si O Si O Si O O O O O O O Hf O O O O O O Hf Hf Hf O Hf O Hf O O Hf O O O O O O O O O O Hf O O Hf O O O O Hf O Hf Hf O O O O Hf O Hf O O Hf O O O Hf Hf O O Hf Hf Hf Hf O Hf Hf O O Hf O O O O O O O O Pm Pm O O O Ce Pm O Pm Pm Ce Pm O", "tags": "101000111111111001111000110001010101111100111011101011100000001001110000112112112122122211111222121211211222112211112222212112211111212222212221111111111111111111111", "positions_angstrom": [[3.448, 9.978, 11.75], [4.009, 0.845, 6.095], [1.704, 2.764, 12.731], [4.506, 9.771, 6.21], [3.148, 3.468, 6.562], [2.521, 4.906, 7.158], [3.449, 4.918, 10.065], [9.218, 2.942, 9.605], [2.717, 8.322, 13.73], [9.116, 1.757, 13.28], [0.846, 9.462, 12.375], [10.04, 7.128, 12.485], [2.047, 4.501, 10.836], [9.098, 9.132, 13.712], [4.462, 2.652, 16.12], [4.399, 2.02, 8.455], [7.486, 9.611, 6.401], [4.198, 2.133, 10.063], [7.088, 8.784, 15.153], [5.015, 1.346, 11.162], [6.033, 10.295, 12.856], [7.993, 0.663, 6.26], [10.472, 0.589, 6.644], [8.596, 8.468, 5.987], [5.115, 10.121, 11.529], [6.339, 5.867, 11.399], [9.773, 7.464, 6.543], [3.448, 8.718, 5.498], [9.188, 4.302, 8.672], [2.179, 2.074, 14.146], [3.411, 1.947, 7.157], [8.55, 8.132, 14.963], [0.634, 7.739, 5.653], [1.553, 2.92, 11.116], [2.069, 1.305, 7.816], [2.323, 0.461, 13.931], [5.356, 5.922, 14.555], [9.872, 8.706, 12.298], [9.502, 5.292, 14.155], [8.224, 2.945, 10.866], [2.666, 6.396, 6.45], [0.243, 10.16, 9.04], [9.365, 8.913, 10.752], [2.607, 1.976, 10.377], [0.58, 5.554, 14.423], [9.349, 5.873, 6.47], [5.804, 9.892, 10.062], [2.366, 9.694, 12.899], [1.155, 7.715, 10.23], [8.902, 1.745, 8.538], [4.504, 3.738, 10.432], [9.834, 4.478, 7.184], [3.887, 6.258, 10.842], [8.503, 3.024, 12.501], [0.157, 2.759, 10.376], [1.863, 9.152, 7.339], [10.144, 7.732, 8.12], [6.03, 9.548, 5.628], [9.42, 3.087, 6.378], [0.948, 4.583, 7.332], [9.185, 1.55, 6.938], [3.348, 5.159, 8.516], [5.436, 7.009, 10.765], [7.209, 9.273, 7.964], [2.166, 7.961, 6.224], [5.233, 8.24, 11.8], [10.496, 8.584, 9.527], [6.993, 3.03, 13.122], [1.078, 0.036, 7.7], [4.611, 9.432, 7.807], [5.838, 8.989, 8.762], [5.655, 7.423, 9.15], [0.128, 2.537, 18.986], [0.399, 4.444, 17.247], [1.659, 4.39, 24.449], [5.726, 9.689, 18.821], [8.172, 1.087, 20.234], [4.098, 0.881, 24.499], [9.765, 0.632, 19.102], [4.572, 9.877, 15.103], [1.694, 2.644, 22.492], [5.7, 2.666, 18.888], [1.658, 0.89, 24.446], [6.911, 7.885, 24.45], [8.259, 4.295, 20.477], [5.536, 4.385, 22.976], [0.288, 4.387, 22.974], [8.204, 6.134, 24.074], [0.495, 4.444, 20.78], [7.013, 2.708, 20.396], [0.646, 6.293, 18.834], [1.95, 6.233, 20.397], [2.981, 4.41, 20.654], [4.101, 4.383, 24.5], [5.536, 0.883, 22.977], [9.349, 0.886, 24.502], [3.262, 9.692, 18.641], [1.696, 9.635, 22.492], [1.231, 7.921, 16.883], [9.352, 4.385, 24.499], [0.505, 0.798, 20.845], [0.656, 7.928, 20.859], [9.667, 2.638, 22.684], [9.228, 0.902, 17.185], [5.835, 5.994, 18.675], [8.202, 9.633, 24.075], [9.672, 9.638, 22.686], [4.419, 2.633, 22.686], [7.025, 9.743, 20.314], [3.096, 2.669, 18.897], [6.946, 6.136, 22.49], [9.67, 6.136, 22.68], [3.224, 7.903, 20.413], [4.321, 4.315, 19.134], [6.158, 7.856, 20.695], [9.804, 4.663, 19.061], [8.201, 2.635, 24.076], [4.421, 9.632, 22.684], [6.947, 9.63, 22.493], [6.911, 4.387, 24.446], [1.66, 7.884, 24.443], [4.376, 0.957, 19.067], [1.697, 6.132, 22.487], [10.069, 7.973, 18.228], [4.113, 7.789, 16.796], [4.421, 6.133, 22.683], [0.285, 0.889, 22.976], [5.723, 0.902, 20.821], [8.648, 6.465, 19.054], [5.711, 4.437, 20.804], [1.936, 9.574, 20.371], [1.734, 2.629, 20.373], [9.352, 7.884, 24.496], [3.0, 0.86, 20.568], [0.288, 7.884, 22.971], [5.539, 7.883, 22.976], [2.952, 6.132, 24.072], [2.951, 2.635, 24.075], [4.101, 7.882, 24.5], [7.083, 6.028, 20.287], [2.952, 9.632, 24.074], [6.944, 2.634, 22.493], [6.908, 0.884, 24.446], [4.509, 7.886, 18.734], [1.217, 2.187, 15.4], [4.059, 1.315, 16.952], [0.666, 9.7, 18.72], [8.469, 6.568, 14.484], [4.262, 4.096, 16.918], [9.27, 4.468, 12.739], [6.022, 2.698, 15.657], [8.764, 4.244, 15.212], [7.213, 0.812, 14.38], [5.368, 4.395, 12.835], [3.264, 6.05, 18.714], [9.198, 8.122, 16.44], [3.622, 2.742, 14.622], [5.124, 8.155, 14.392], [6.786, 4.882, 16.443], [8.339, 3.792, 17.856], [2.604, 9.75, 16.377], [1.598, 6.636, 12.201], [9.903, 2.773, 16.464], [2.066, 5.909, 16.552], [8.69, 9.246, 19.296]]}, "structure_after_r2SCAN": {"cell_angstrom": [10.5, 10.5, 30.0], "elements": "O O O Si O Si Si Si O O O O O O Si O Si Si O O O O O O Si O Si O O Si Si Si O Si O O O Si Si O O O O O O O O Si O O O Si O Si O O O O O O Si O Si O Si O Si O Si O Si O O O O O O O Hf O O O O O O Hf Hf Hf O Hf O Hf O O Hf O O O O O O O O O O Hf O O Hf O O O O Hf O Hf Hf O O O O Hf O Hf O O Hf O O O Hf Hf O O Hf Hf Hf Hf O Hf Hf O O Hf O O O O O O O O Pm Pm O O O Ce Pm O Pm Pm Ce Pm O", "tags": "101000111111111001111000110001010101111100111011101011100000001001110000112112112122122211111222121211211222112211112222212112211111212222212221111111111111111111111", "positions_angstrom": [[3.538, 10.062, 11.601], [4.009, 0.845, 6.095], [1.364, 2.845, 12.61], [4.506, 9.771, 6.21], [3.148, 3.468, 6.562], [2.521, 4.906, 7.158], [3.464, 5.007, 10.074], [9.27, 2.939, 9.564], [2.754, 8.395, 13.531], [9.091, 2.286, 13.616], [0.887, 9.41, 12.176], [9.913, 7.208, 12.469], [2.065, 4.615, 10.86], [9.105, 9.47, 13.467], [4.324, 3.056, 15.658], [4.399, 2.02, 8.455], [7.486, 9.611, 6.401], [4.254, 2.227, 10.054], [7.11, 9.356, 15.083], [5.114, 1.447, 11.11], [6.233, 10.397, 12.692], [7.993, 0.663, 6.26], [10.472, 0.589, 6.644], [8.596, 8.468, 5.987], [5.22, 10.255, 11.449], [6.365, 5.894, 11.345], [9.773, 7.464, 6.543], [3.448, 8.718, 5.498], [9.188, 4.302, 8.672], [2.086, 2.181, 13.916], [3.411, 1.947, 7.157], [8.518, 8.64, 14.794], [0.634, 7.739, 5.653], [1.543, 3.027, 11.015], [2.069, 1.305, 7.816], [2.221, 0.573, 13.645], [5.41, 6.178, 14.325], [9.838, 8.805, 12.175], [9.44, 5.91, 13.729], [8.432, 2.86, 10.913], [2.666, 6.396, 6.45], [0.243, 10.16, 9.04], [9.32, 8.901, 10.644], [2.687, 2.078, 10.446], [0.58, 5.862, 14.117], [9.349, 5.873, 6.47], [5.865, 9.962, 9.997], [2.404, 9.76, 12.687], [1.133, 7.695, 10.177], [8.902, 1.745, 8.538], [4.53, 3.836, 10.431], [9.834, 4.478, 7.184], [3.885, 6.335, 10.887], [8.481, 3.32, 12.491], [0.299, 2.805, 10.086], [1.863, 9.152, 7.339], [10.144, 7.732, 8.12], [6.03, 9.548, 5.628], [9.42, 3.087, 6.378], [0.948, 4.583, 7.332], [9.185, 1.55, 6.938], [3.348, 5.159, 8.516], [5.47, 7.055, 10.767], [7.209, 9.273, 7.964], [2.166, 7.961, 6.224], [5.3, 8.312, 11.756], [10.484, 8.585, 9.483], [6.915, 3.165, 12.865], [1.078, 0.036, 7.7], [4.611, 9.432, 7.807], [5.838, 8.989, 8.762], [5.655, 7.423, 9.15], [0.124, 2.946, 18.381], [0.284, 4.809, 16.652], [1.637, 4.856, 23.799], [5.786, 10.183, 18.193], [8.176, 1.553, 19.599], [4.076, 1.347, 23.849], [9.726, 1.088, 18.409], [4.546, 10.269, 14.612], [1.672, 3.109, 21.842], [5.674, 3.138, 18.22], [1.636, 1.356, 23.795], [6.888, 8.35, 23.8], [8.284, 4.8, 20.008], [5.513, 4.85, 22.326], [0.265, 4.852, 22.323], [8.181, 6.599, 23.423], [0.495, 4.849, 20.179], [7.081, 3.22, 19.656], [0.718, 6.574, 18.24], [1.998, 6.656, 19.79], [2.983, 4.852, 20.073], [4.078, 4.849, 23.85], [5.513, 1.348, 22.326], [9.326, 1.352, 23.851], [3.325, 10.116, 18.144], [1.674, 10.1, 21.841], [1.346, 8.303, 16.515], [9.329, 4.851, 23.849], [0.492, 1.237, 20.221], [0.597, 8.393, 20.098], [9.644, 3.103, 22.033], [8.948, 1.375, 16.578], [5.913, 6.371, 18.023], [8.18, 10.098, 23.425], [9.65, 10.104, 22.036], [4.396, 3.098, 22.036], [7.056, 10.237, 19.692], [3.091, 3.1, 18.34], [6.923, 6.601, 21.84], [9.648, 6.601, 22.03], [3.21, 8.357, 19.89], [4.303, 4.752, 18.556], [6.117, 8.309, 20.01], [9.791, 5.011, 18.488], [8.178, 3.1, 23.426], [4.398, 10.098, 22.033], [6.924, 10.095, 21.842], [6.888, 4.853, 23.796], [1.638, 8.349, 23.793], [4.396, 1.411, 18.519], [1.674, 6.597, 21.837], [10.213, 8.383, 17.886], [4.193, 8.255, 16.321], [4.398, 6.598, 22.033], [0.262, 1.354, 22.326], [5.742, 1.4, 20.181], [8.712, 6.883, 18.491], [5.718, 4.889, 20.16], [1.933, 10.075, 19.751], [1.703, 3.044, 19.757], [9.33, 8.349, 23.846], [3.01, 1.315, 20.015], [0.265, 8.35, 22.321], [5.516, 8.348, 22.326], [2.929, 6.598, 23.422], [2.928, 3.1, 23.424], [4.078, 8.348, 23.85], [7.118, 6.478, 19.664], [2.929, 10.097, 23.424], [6.922, 3.099, 21.843], [6.885, 1.349, 23.796], [4.556, 8.36, 18.264], [1.315, 2.232, 15.299], [4.025, 1.681, 16.442], [0.725, 10.262, 18.062], [8.324, 7.082, 14.349], [4.031, 4.514, 16.361], [9.163, 4.815, 12.472], [5.889, 3.146, 15.212], [8.68, 4.823, 14.854], [7.005, 1.139, 14.327], [5.316, 4.547, 12.772], [3.335, 6.525, 18.169], [9.35, 8.673, 16.139], [3.522, 3.006, 14.138], [5.22, 8.448, 14.207], [6.749, 5.215, 16.054], [8.213, 4.045, 17.536], [2.647, 10.075, 15.963], [1.619, 6.782, 12.118], [9.814, 3.156, 15.744], [1.954, 6.25, 16.142], [8.762, 9.694, 18.814]]}, "notes_on_the_results": {"known_limit": "Where our DFT code holds a lanthanide's 4f shell in the core, it uses pslibrary's PAW files with an added f projector. That projector was set by agreement with VASP, so a repeat in VASP isn't wholly independent. "}, "run_times": ["melt and quench of 2 cells with the learned potential PET-MAD, 64 runs (165 atoms): 2,588 to 6,067 s each on 4 vCPUs (AMD EPYC, Intel Xeon).", "r²SCAN relaxation in our DFT code, 128 runs (165 atoms): 529 to 2,604 s each on 16 vCPUs (AMD EPYC, Intel Xeon).", "HSE06 single point in our DFT code, 4 runs (165 atoms): 817 to 1,322 s each on 16 vCPUs (AMD EPYC, Intel Xeon)."]}